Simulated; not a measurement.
{"formula": "Ba2Cu2HfSe5", "space_group": "C2/m", "property": "electronic permittivity and Born charges", "method": {"name": "HSE06 perturbation theory, with the ions held, on the structure from r²SCAN+rVV10", "program": "dft", "known_error": "In our tests of HSE06 on 19 crystals without moments, the electronic permittivity was typically 2% from the measured one, and at worst 35% too low."}, "notes": ["The structure's stability wasn't tested in HSE06.", "The values leave out spin–orbit coupling.", "The remaining notes are on the crystal's structure and ground state.", "r²SCAN+rVV10 puts Cu's and Ag's filled d levels too high, so such a compound's gap is typically 0.6 to 1.1 eV too narrow, and can close."], "caution": "Some of these results are doubtful; see the notes after them.", "values": {"electronic_permittivity": null, "refractive_index": null, "principal_refractive_indices": null, "birefringence": null, "reflectance_below_the_gap": null, "electronic_polarisability_Å3_per_formula_unit": null, "electronic_permittivity_tensor": null, "born_charges_e": null}, "structure": {"cell": {"a": 14.04, "b": 4.093, "c": 9.504, "beta": 115.76}, "sites": [["Ba", "4i", 0.1759, 0, 0.7024], ["Cu", "4i", 0.4499, 0, 0.7147], ["Hf", "2a", 0, 0, 0], ["Se", "2d", 0, 0.5, 0.5], ["Se", "4i", 0.1454, 0, 0.2996], ["Se", "4i", 0.3864, 0, 0.0511]], "relaxed_in": "r²SCAN+rVV10", "starting_structure": "a calculated one, made by putting other elements into a structure from the Materials Project or the Crystallography Open Database and relaxing it with the learned potential PET-OMat"}, "ground_state": {"method": "r²SCAN+rVV10", "program": "dft", "energy_above_hull_meV_per_atom": 0, "magnetic_order": "none"}, "notes_on_the_results": {"notes": ["The numbers that follow are only as calculated, and are too unsure to count as results. The response to a field didn't converge with the k-points of our usual mesh, and no finer one was run.", "Electronic permittivity ε∞, with the ions held: 7.53 along b, and from 6.26 to 7.51 in the plane of a and c, with a mean of 7.10. Well below the gap and above the vibrations, the mean gives a refractive index of 2.665, and the birefringence is 0.242.", "Born charges in e, as means over directions: Ba +2.94 (principal values +2.52, +2.57 and +3.72), Cu +0.57 (principal values +0.23, +0.51 and +0.98), Hf +5.11 (principal values +2.70, +5.57 and +7.07), Se1 −2.49 (principal values −3.04, −2.35 and −2.09), Se2 −2.28 (principal values −3.17, −1.94 and −1.74), Se3 −2.54 (principal values −3.64, −2.40 and −1.58).", "Where the gap without exact exchange is narrow or closed, as it is here, HSE06's electronic permittivity can be far off."]}, "run_times": {"this_property": ["HSE06 single point (10 atoms, 36 k-points): 16 s on 16 vCPUs (Intel Xeon).", "HSE06 DFPT permittivity and Born charges with their ground state (10 atoms, 36 k-points): 15 min on 32 vCPUs (Intel Xeon).", "Together these used 7.9 vCPU-hours."]}}